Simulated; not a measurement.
{"material": "amorphous Tm₀.₉Ba₀.₁O₁.₄₅ on 4H-SiC", "family": "amorphous insulators on GaN and silicon carbide", "design": {"channel": "4H-SiC", "host": "Tm", "guest": "Ba", "share": 0.1, "nitrogen": 0}, "what": "band alignment of amorphous Tm₀.₉Ba₀.₁O₁.₄₅ on 4H-SiC(0001)", "method": "The line-up is the mean of 10 stacks in r²SCAN, and the insulator's edges are the median of 6 vibrating cells in dielectric-dependent PBE0. All were quenched with the learned potential PET-MAD. The channel's edges are HSE06's, with spin–orbit coupling. The code is our DFT code, but for the channel's lattice and spin–orbit shift and the permittivity, which are VASP's. The interfaces are abrupt, with no interlayer. A stack has a gap if r²SCAN gives it over 0.3 eV at its one k-point. The others are averaged in, and the barriers are unsound if they are the majority. The optical permittivity is from r²SCAN in VASP.", "check_against_measurements": {"summary": "Barriers for holes were compared with 18 photoemission values from three groups, mostly of simple oxides on GaN. A change of insulator within one group's values was 0.63 eV off, against 1.03 eV for predicting no change, but among the metal oxides alone it was hardly better than predicting no change. Barriers for electrons failed the same check (1.6 eV off, no better than no change), and oxynitrides, the interface's own dipole and the other properties are unchecked.", "properties": {"barrier for holes": {"bar": "missed, with an error in a change of 0.63 eV, where 0.5 was allowed and predicting no change gives 1.03", "least_change_taken_as_resolved": "0.65 eV"}}, "failed": {"barrier for electrons": "an error in a change of 1.63 eV, against a bar of 0.50 and 1.60 for predicting no change"}}, "known_limit": "Against 12 measured cases on GaN and SiC, ten of this method's conduction edges were within about 0.8 eV, as often high as low. MgO's was about 3 eV too low, and that of an oxide of Al and Ti 1.5 eV too high. So a change in the barrier for electrons between insulators was no better than predicting none. Where our DFT code holds a lanthanide's 4f shell in the core, it uses pslibrary's PAW files with an added f projector. That projector was set by agreement with VASP, so a repeat in VASP isn't wholly independent.", "caveats": ["The learned potential treated Tm as Lu. DFT has Tm with its 4f shell in the core, so the edges leave out any 4f levels.", "By our own rule, a cell is partly crystallised if its cations' strongest Bragg peak is over half a perfect crystal's. Glassy ones have 0.15 to 0.4 of it, and some lie between.", "The hybrid's gaps of these glasses can miss those of real films by about 2 eV either way. Silica's is 9.9 eV against a measured 8.9 (Afanas'ev and Stesmans, 2000), and MgO's barriers on GaN are 2.3 eV for holes and 0.1 for electrons, against a measured 1.2 and 2.8 (Supardan and colleagues, 2019)."], "percent_of_stacks_with_a_gap": 100.0, "channel_gap_ev": 3.137, "values": {"electron_barrier_ev": 0.057, "hole_barrier_ev": 2.379, "insulator_gap_ev": 5.573, "density_g_cm3": 8.565, "optical_permittivity": 3.735}, "standard_errors_of_sampling": {"electron_barrier_ev": 0.099, "hole_barrier_ev": 0.094, "insulator_gap_ev": 0.062, "density_g_cm3": 0.047, "optical_permittivity": 0.021}, "partly_crystallised_but_counted_with_the_rest": {"stacks": "2 of 10", "cells_of_the_glass": "0 of 6"}, "definitions": "The barrier for holes is the channel's valence edge less the insulator's, and that for electrons is the insulator's conduction edge less the channel's. By our own rule, the glass's valence edge passes over one filled level for every 20 anions, which in oxides usually puts it 0.2 to 0.7 eV under the highest, and with nitrogen can put it further. Its conduction edge passes over up to as many empty levels that are spread over fewer than ten atoms.", "run_times": ["r²SCAN and HSE06 on the channel's crystal in our DFT code (8 atoms): 8 s on 16 vCPUs (Intel Xeon).", "melt, quench and vibrations of the glass with PET-MAD, 6 runs (98 atoms): 1,372 to 1,481 s each on 4 vCPUs (AMD EPYC).", "r²SCAN relaxation of the glass in our DFT code, 6 runs (98 atoms): 196 to 450 s each on 16 vCPUs (AMD EPYC).", "levels of the glass in our DFT code, once with HSE06 and twice with dielectric-dependent PBE0, 6 runs (98 atoms): 214 to 361 s each on 16 vCPUs (AMD EPYC).", "melt and quench of the insulator on the channel with PET-MAD, 10 runs (273 atoms): 644 to 1,509 s each on 16 vCPUs (AMD EPYC, Intel Xeon).", "r²SCAN relaxation of the stack in our DFT code, 10 runs (369 atoms): 241 to 536 s each on 16 vCPUs (AMD EPYC)."]}